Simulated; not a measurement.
{"formula": "Sr4MoO6", "space_group": "C2/c", "property": "lattice thermal conductivity", "of": {"temperature_K": 600}, "method": {"name": "the phonons' Boltzmann equation with three-phonon, four-phonon and isotope scattering but none by spins, and wave-like tunnelling between branches, on forces from r²SCAN+U", "program": "The DFT code, phono3py 4.13 and FourPhonon 1.3, with our own scripts for the force constants", "known_error": "Our test against measurement left out runs that failed such a check."}, "notes": ["Those differ slightly, which adds to the error of any difference between the runs, and can by itself fail a check.", "The crystal is taken as perfectly ordered, and any mixing of its elements on one kind of site, as in a solid solution, would usually lower the conductivity, and greatly if their masses differ widely.", "The forces are those of the antiferromagnetic state that was calculated, at 0 K. Heat that the spins carry is left out, and so is their scattering of phonons. That scattering would lower the lattice's part, above all where the spins are disordered. In our test at 300 K, MnF₂, MnO and MnTe, and NiO and Fe₂O₃ with a U, came out at 0.7 to 1.4 times their measured conductivities, but Cr₂O₃ at 3.4 times.", "An element's sites are numbered in the order in which the structure lists them.", "Wavevectors q are in the reciprocal axes of the conventional cell.", "The remaining notes are on the crystal's structure and ground state.", "The gap in r²SCAN+U may be too narrow, but a U on Mo or W can also open a gap in a crystal that is really a metal.", "r²SCAN+U can choose the wrong magnetic order, or give one to a crystal that really has none.", "With a U, an order of the d orbitals can distort a crystal far more than it really does."], "caution": "Some of these results are doubtful; see the notes after them.", "structure": {"cell": {"a": 9.763, "b": 9.765, "c": 7.01, "beta": 90.74}, "sites": [["Sr", "4e", 0, 0.1109, 0.25], ["Sr", "4e", 0, 0.745, 0.25], ["Sr", "8f", 0.1823, 0.4289, 0.3886], ["Mo", "4c", 0.25, 0.25, 0], ["O", "8f", 0.0735, 0.3547, 0.0588], ["O", "8f", 0.135, 0.0826, 0.9301], ["O", "8f", 0.2415, 0.3184, 0.7127]], "relaxed_in": "r²SCAN+U (U = 2.7 eV on Mo)", "starting_structure": "a calculated one from the Alexandria database"}, "values": {"conductivity_W_per_m_K": null}, "ground_state": {"method": "r²SCAN+U", "program": "dft", "energy_above_hull_meV_per_atom": 27, "magnetic_order": "antiferromagnetic"}, "notes_on_the_results": {"notes": ["The conductivity isn't settled, since the fitted force constants miss the cubic forces by 31.7%, where the limit is 25%. That is a failure of the fit, which in a magnet or a metal can come of the electrons changing their state as the atoms move.", "The solution itself came to 1.93 W/(m K), as a mean over directions. That and the figures below may be far off, and count as no values. The force constants were fitted to the forces in 36 randomly displaced supercells, with Born charges found by perturbation theory with PBEsol+U, on the crystal as relaxed in that, with a U of 4.38 eV on Mo.", "By direction, the solution came to 2.25 W/(m K) along a, 1.68 along b and 1.85 along c, and its principal values are 1.67, 1.68 and 2.45. The lowest lies 29° from c.", "The heat capacity is 2.61 MJ/(m³ K). In displacements as large as classical thermal motion's, the cubic forces are 23% of the harmonic ones. The strongest bonds set that figure, which says little of a loosely held atom. Over all the modes, most of which carry little heat, the phonons' widths are on average 5.7% of their frequencies. Four-phonon collisions make 8% of the scattering of those that carry the heat.", "Half of the heat is carried by phonons below 61 cm⁻¹, and nine tenths below 218, in a spectrum that reaches 607. Half is carried by free paths of over 7.6 nm, in modes that hold 0.86% of the heat capacity. Half is carried by phonons that are faster than 2.8 km/s, and half by those that live longer than 2.6 ps. These medians follow whichever modes still carry the heat, so more scattering can raise them.", "By frequency, in steps of 50 cm⁻¹ from zero, the shares of the heat are 34, 37, 11, 6, 4, 2, 1 and 1%, with 4% above 400. By branch, counted from the lowest at each wavevector, the first 6 carry 17, 24, 22, 3, 3 and 1%, and the other 60 together 29%.", "These are the 8 modes with the largest shares of the heat on this mesh of 250 wavevectors, each with its number of equivalent wavevectors, its frequency, speed and lifetime, and their joint share: branch 3 at q = (1/5, 0, 0), ×2, 42 cm⁻¹, 6.1 km/s, 9.9 ps, 4.4%; branch 3 at q = (1/5, 1/5, 0), ×4, 55 cm⁻¹, 5.5 km/s, 4.3 ps, 2.9%; branch 2 at q = (1/5, 0, 0), ×2, 24 cm⁻¹, 3.4 km/s, 20 ps, 2.7%; branch 2 at q = (1/5, 1/5, 0), ×4, 33 cm⁻¹, 3.4 km/s, 10 ps, 2.6%; branch 3 at q = (0, 1/5, 0), ×2, 35 cm⁻¹, 5.1 km/s, 8.3 ps, 2.5%; branch 3 at q = (0, 0, 1/5), ×2, 51 cm⁻¹, 5.3 km/s, 4.9 ps, 2.5%; branch 3 at q = (0, 1/5, 1/5), ×4, 59 cm⁻¹, 4.9 km/s, 3.3 ps, 2.1%; branch 1 at q = (1/5, 0, 0), ×2, 24 cm⁻¹, 3.4 km/s, 13 ps, 1.8%. The modes nearest Γ also stand for the longer waves that the mesh misses, so their shares, and those of the lowest frequencies, depend on the mesh.", "It would be 6% higher without four-phonon scattering, the same with one isotope of each element, and the same by relaxation times. Tunnelling between modes gives 34% of it, or 0.65 W/(m K), which is left out of the shares of the heat above. Our own correction for the longest sound waves, which phono3py's mesh samples poorly, gives 10% of the conductivity. In grains of 100 nm, whose walls scatter every phonon, it is 1.75 W/(m K), or 91% as much. That includes 0.65 W/(m K) of tunnelling, which was calculated again with the walls' scattering added to the modes' widths. Of the heat in those grains, tunnelling aside, half is carried below 68 cm⁻¹ and nine tenths below 236, and the lowest three branches carry 59%. With tunnelling, the conductivity within such a grain is 2.01 W/(m K) along a, 1.53 along b and 1.72 along c. Tunnelling isn't calculated again for the mean values without four-phonon scattering and with one isotope of each element, but is held at 0.65 W/(m K).", "By the fitted force constants, the lowest optical mode at Γ is 77 cm⁻¹, with 87% of its kinetic energy on Sr (60% on Sr2 and 19% on Sr3) and 13% on O; and the lowest mode of the waves that double the cell, at q = (0, 0, 1/2), is 56 cm⁻¹, moving the atoms mostly along b, with 75% of its kinetic energy on Sr (29% on Sr2 and 27% on Sr3) and 15% on O. A mode can be low because its atoms are heavy, so these shares needn't show which atom is held most loosely.", "At 600 K its phonons are strongly damped. Heat then also shifts their frequencies, which is left out, and can change the value by a third or more.", "A separate calculation of its harmonic spectrum, by frozen waves, found no imaginary mode at its own wavevectors.", "The remaining notes are on the crystal's structure and ground state.", "The crystal's relaxation began in space group R-3c with 22 atoms in the primitive cell, and didn't keep that symmetry."]}, "run_times": {"this_property": ["Drawing of randomly displaced supercells: 3 s on 4 vCPUs (AMD EPYC).", "r²SCAN+U single point, with its SCF unconverged, 3 runs (220 atoms, spin-polarised): from 56 min (4 k-points) to 2.7 h (2×2×2 k-mesh) on 32 vCPUs, summing to 5.0 h.", "r²SCAN+U single point (220 atoms, 4 k-points, spin-polarised): 5.4 h on 32 vCPUs (Intel Xeon).", "r²SCAN+U single point, 3 runs (4 k-points, spin-polarised): from 1.9 min (132 atoms) to 21 min (220 atoms) on 16 vCPUs (AMD EPYC), summing to 25 min.", "r²SCAN+U single point, out of memory (220 atoms, 2×2×2 k-mesh, spin-polarised): 48 s on 32 vCPUs (AMD EPYC).", "r²SCAN+U single point, 35 runs (spin-polarised): from 2.5 min (132 atoms, 4 k-points) to 18 min (220 atoms, 2×2×2 k-mesh) on 16 vCPUs (AMD EPYC), summing to 3.6 h.", "PBEsol+U single point, 3 runs (44 atoms, spin-polarised): from 11 s (16 k-points) to 39 s (60 k-points) on 16 vCPUs (AMD EPYC), summing to 64 s.", "PBEsol+U search for the lowest filling of the orbitals (44 atoms, 4 k-points, spin-polarised, light settings): 5.4 min on 4 vCPUs (AMD EPYC).", "PBEsol+U relaxation (44 atoms, 16 k-points, spin-polarised, 7 steps): 31 s on 16 vCPUs (AMD EPYC).", "PBEsol+U single point with band energies, 3 runs (44 atoms, 60 k-points, spin-polarised): from 32 s (bands at 10 k-points) to 79 s (bands at 69 k-points) on 16 vCPUs (AMD EPYC), summing to 2.8 min.", "PBEsol+U DFPT permittivity and Born charges with their ground state (44 atoms, 24 k-points, 96-point k-mesh for the field's response in a reduced basis, spin-polarised): 32 min on 16 vCPUs (AMD EPYC).", "phono3py and FourPhonon, phonon Boltzmann transport with three-phonon scattering and randomly sampled four-phonon processes, after a fit of force constants to given forces (22 atoms, 250 three-phonon q-points): 7.8 min on 16 vCPUs (AMD EPYC).", "Together these used 408 vCPU-hours."]}}